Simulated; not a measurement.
{"formula": "La3Ga5NbO14", "space_group": "C2", "property": "effective masses", "method": {"name": "r²SCAN without spin–orbit coupling or phonons, as the bare bands' conductivity masses, averaged over each edge's carriers at 300 K", "program": "The DFT code and BoltzTraP2 26.3.1", "known_error": "We have no test on magnets or on bands as narrow as its holes', whose masses depend strongly on the functional, and whose real carriers often hop as small polarons."}, "notes": ["A carrier's mass is the harmonic mean over directions.", "The distance to the next band is the least at one k-point, among the states within 0.1 eV of the edge.", "A density-of-states mass is that of one band with both spins which would hold as many carriers.", "The moments are held in their order, which a real crystal may have lost at 300 K. Another order, even of nearly the same energy, can halve or double a heavy mass.", "Values are capped at 50 mₑ. A heavier mass is only rough, and the interpolation's noise can make it far too light.", "Coordinates of k are in the reciprocal axes of the conventional cell.", "The remaining notes are on the crystal's structure and ground state.", "r²SCAN can choose the wrong magnetic order, or give one to a crystal that really has none."], "caution": "Some of these results are doubtful; see the notes after them.", "values": {"electron_mass_mₑ": 0.84, "electron_masses_by_direction_mₑ": {"at 2° from c": 0.55, "along b": 1.1, "at 2° from the normal to the bc plane": 1.2}, "electron_density_of_states_mass_mₑ": 0.49, "effective_density_of_conduction_states_at_300_K_per_cm3": 8.6e+18, "conduction_bottom_at": "Γ", "distance_to_the_next_conduction_band_of_its_spin_eV": 0.58, "distance_to_the_conduction_bottom_of_the_other_spin_eV": 0.13, "hole_mass_mₑ": 20, "hole_masses_by_direction_mₑ": {"along c": 6.9, "along b": "over 50", "normal to the bc plane": "over 50"}, "hole_density_of_states_mass_mₑ": 11, "effective_density_of_valence_states_at_300_K_per_cm3": 9.2e+20, "valence_top_at": "zone-boundary point k = (0.5, 0.5, −0.5)", "distance_to_the_next_valence_band_of_its_spin_eV": "over 3", "distance_to_the_valence_top_of_the_other_spin_eV": "over 3"}, "structure": {"cell": {"a": 14.369, "b": 8.181, "c": 5.2, "beta": 90.91}, "sites": [["La", "2a", 0, 0, 0], ["La", "4c", 0.2134, 0.3644, 0.9863], ["Ga", "2b", 0, 0.3339, 0.5], ["Ga", "4c", 0.1237, 0.6884, 0.5052], ["Ga", "4c", 0.1636, 0.0756, 0.4686], ["Nb", "2a", 0, 0.5877, 0], ["O", "4c", 0.0434, 0.7634, 0.7536], ["O", "4c", 0.0704, 0.1931, 0.3007], ["O", "4c", 0.0766, 0.4423, 0.7298], ["O", "4c", 0.1128, 0.5493, 0.2205], ["O", "4c", 0.1544, 0.8751, 0.3071], ["O", "4c", 0.1662, 0.0811, 0.8163], ["O", "4c", 0.2332, 0.6593, 0.6954]], "relaxed_in": "r²SCAN", "starting_structure": "a calculated one from the Materials Project"}, "ground_state": {"method": "r²SCAN", "program": "dft", "energy_above_hull_meV_per_atom": 44, "magnetic_order": "ferromagnetic", "kind_of_order_is_decided_in_this_method": false}, "notes_on_the_results": {"notes": ["Holes, whose edge lies at the zone-boundary point k = (0.5, 0.5, −0.5): 6.92 mₑ along c, 320 along b and 410 normal to the bc plane, with a harmonic mean of 20.0. Their density-of-states mass, that of one band with both spins which would hold as many carriers as all their valleys do, is 11.0 mₑ. At the edge's own wavevector, the next band of its spin lies 3.64 eV lower. Among the states within 0.1 eV of the edge, that vertical distance falls to about 3.53 eV. The other spin's edge lies about 3.55 eV lower.", "The gap of these bands, 0.86 eV, is well under HSE06's, 1.89, so their edges may be other states than the real ones, or have other shapes.", "The remaining notes are on the crystal's structure and ground state.", "The crystal's relaxation began in space group P321 with 23 atoms in the primitive cell, and didn't keep that symmetry.", "The magnetic order is undecided, since the lowest states are too close to rank with confidence.", "The gap depends on the order: in r²SCAN and on the same k-points, another state, with opposed spins and no net moment, has a gap that is 0.08 eV wider.", "Without a U, the gap in r²SCAN of a compound with moments on an open d shell can be several times too narrow."]}, "run_times": {"this_property": ["r²SCAN single point with band energies, 7 runs (23 atoms, 120 k-points, spin-polarised): from 27 s (bands at 1 k-point) to 2.6 min (bands at 320 k-points) on 16 vCPUs (AMD EPYC), summing to 10 min.", "BoltzTraP2, band interpolation and Boltzmann transport (23 atoms, 5 bands, 503 irreducible k-points): 26 s on 4 vCPUs (AMD EPYC).", "Together these used 2.7 vCPU-hours."]}}